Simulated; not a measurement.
{"formula": "TmAgSe2", "space_group": "P2_12_12_1", "property": "orbital make-up of the electronic states", "method": {"name": "r²SCAN, with Löwdin's projections of the states", "program": "our DFT code", "known_error": "In our tests on 61 crystals, our DFT code and VASP agreed within 0.05 eV on a centre and 1 point on a share nine times in ten, but another choice of orbitals often changes a share by 10 to 60% of itself, and typically moves a centre by 0.1 eV, or by 0.3 for an early metal's d and 0.7 for a metal's p."}, "notes": ["Our DFT code projects the states on free atoms' orbitals, made orthogonal by Löwdin's method, and our own script averages over energy, so counts and shares are approximate.", "A shell's centre is the mean energy of the middle 80% of its filled states, over all its element's atoms, and its marks are the means around their 10% and 90% points. Its count includes its share of the bonds, so a formally empty shell has one too.", "Energies are from the valence-band top, and states are counted down to −12 eV, or −17 for Tm 5d and Se 4p. A shell may have gaps between its marks, so its centre is a mean and needn't be a level. Weight in a distant band can pull a mark far out, and the centre too.", "The shares of the highest filled and the lowest empty state are means over any states that are degenerate with them. Those within 0.3 eV can differ, since a flatter band nearby can outweigh that state.", "The rest of the states lies in shells that aren't named, such as most elements' outer s, or in no orbital, as between the atoms. Most metals' empty p shells aren't projected on, so their neighbours' counts and shares take in part of that weight.", "The d shell of Tm is wide enough to take in part of the neighbours' states, so its weight in the filled states can be too high.", "These states are calculated without spin–orbit coupling, which would split Se 4p.", "The remaining notes are on the crystal's structure and ground state.", "Tm is calculated as trivalent, with its 4f electrons held in the core, so their moment and levels are left out. Its PAW file is pslibrary's, regenerated with an added f projector that was set by agreement with VASP.", "Tm's empty 4f level may really lie below the conduction band, and narrow the gap.", "r²SCAN puts Cu's and Ag's filled d levels too high, so such a compound's gap is typically 0.6 to 1.1 eV too narrow, and can close."], "values": {"filled_shells": {"Ag 4d": {"electrons_per_atom": 9.8, "centre_eV": -3.6, "lower_mark_eV": -4.5, "upper_mark_eV": -1.9}, "Tm 5d": {"electrons_per_atom": 1.8, "centre_eV": null, "lower_mark_eV": null, "upper_mark_eV": -1.4}, "Se 4p": {"electrons_per_atom": 4.8, "centre_eV": -2.78, "lower_mark_eV": -4.7, "upper_mark_eV": -0.9}}, "shares_within_0.3_eV_of_the_valence_band_top_percent": {"Se 4p": 74, "Ag 4d": 20, "Tm 5d": 3, "the rest": 3}, "shares_within_0.3_eV_of_the_conduction_band_bottom_percent": {"Tm 5d": 69, "Se 4p": 8, "Ag 4d": 1, "the rest": 23}, "shares_of_the_highest_filled_state_percent": {"Se 4p": 77, "Ag 4d": 20, "Tm 5d": 1, "the rest": 2}, "shares_of_the_lowest_empty_state_percent": {"Tm 5d": 77, "Se 4p": 5, "Ag 4d": 1, "the rest": 17}}, "structure": {"cell": {"a": 4.169, "b": 6.803, "c": 13.614}, "sites": [["Ag", "4a", 0.0122, 0.208, 0.3761], ["Tm", "4a", 0.2275, 0.7098, 0.3715], ["Se", "4a", 0.2271, 0.585, 0.7258], ["Se", "4a", 0.2324, 0.9846, 0.5276]], "relaxed_in": "r²SCAN", "starting_structure": "a calculated one from the Materials Project"}, "ground_state": {"method": "r²SCAN", "program": "our DFT code", "energy_above_hull_meV_per_atom": 5, "magnetic_order_without_4f_moments": "none"}, "notes_on_the_results": {"notes": ["Part of Tm 5d lies far down, among the s bands, which pull its lower mark down to −12.1 eV, and can pull its centre too, which comes out at −3.85 eV, so neither is given as a value.", "The remaining notes are on the crystal's structure and ground state.", "The crystal lies 5 meV per atom above another structure of this formula, one built by analogy with a form of TmAgTe₂, in space group P-42_1m."]}, "run_times": {"this_property": ["Our DFT code, r²SCAN single point with density of states (16 atoms, 72 k-points, 416-point k-mesh for the density of states): 83 s on 16 vCPUs (AMD EPYC)."]}}